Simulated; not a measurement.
{"formula": "Ag2F3", "space_group": "P4mm", "property": "magnetic ground state among collinear orders", "method": {"name": "r²SCAN", "program": "dft", "known_error": "On oxides and halides that come out as metals without a U in our tests, it told rightly whether a magnet has a net moment or is an antiferromagnet in 25 of 44, and gave moments to 32 of 38 that have no magnetic order. Its competing phases and elements may have used any of our builds. Put on one zero, their energies agreed within 0.13 meV per atom in nine of ten, but about one magnetic run in fifty ended in another state."}, "notes": ["The moments are spins alone, and a site's is that within a sphere whose radius is about 0.4 of its atom's shortest bond.", "A label such as Ag1 counts that element's sites, in the structure's order.", "Without a U, r²SCAN can turn an insulating oxide or halide with moments into a metal.", "r²SCAN can give a metal moments that are too large, or that the real one lacks, and can choose the wrong order."], "caution": "Some of these results are doubtful; see the notes after them.", "values": {"magnetic_order": "antiferromagnetic", "kind_of_order_is_decided_in_this_method": false, "net_moment_μB_per_formula_unit": 0.0, "site_moments_μB": {"Ag1": [0.25, -0.25], "F2": [0.05, -0.05]}, "list_of_orders": [{"order": "the ground state's order (spins opposed in all of the Ag1–Ag1 pairs at 4.21 Å)", "energy_meV_per_magnetic_atom": -1.0}, {"order": "no moments", "energy_meV_per_magnetic_atom": 0}]}, "structure": {"cell": {"a": 4.4, "c": 4.191}, "sites": [["Ag", "1a", 0, 0, 0], ["Ag", "1b", 0.5, 0.5, 0.3036], ["F", "1a", 0, 0, 0.5015], ["F", "2c", 0.5, 0, 0.0355]], "relaxed_in": "r²SCAN", "starting_structure": "a calculated one from the Open Quantum Materials Database"}, "ground_state": {"method": "r²SCAN", "program": "dft", "energy_above_hull_meV_per_atom": 107}, "notes_on_the_results": {"notes": ["By their coarse meshes of k-points, the list's energies can be several meV off.", "The crystal's relaxation moved far from the starting structure.", "Another structure of this formula, one from the Materials Project in space group R-3c, lies 53 meV per atom below the crystal.", "The magnetic order is undecided, since the lowest states are too close to rank with confidence. The values are for one of them. Spins are opposed in all of the Ag1–Ag1 pairs at 4.19 Å and in none at 4.40 Å. The spins form alternating (001) layers, 4.2 Å apart. The pairs that F bridges at over 140° are Ag–F–Ag at 4.19 Å (180°), all opposed; and Ag–F–Ag at 4.40 Å (172°), all parallel.", "This is the lowest state found from eight collinear starts. The list's distances and energies, per magnetic atom, are from rougher runs with fewer k-points, on the structure relaxed from parallel spins. With the two compared states relaxed and with the full k-points, this state lies 3.9 meV per magnetic atom below the state without moments. The atoms that count as magnetic here are half of the Ag."]}}